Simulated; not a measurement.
{"formula": "BiCuW2O8", "space_group": "P-1", "property": "point defect", "of": {"defect": "interstitial O"}, "method": {"name": "HSE06 supercell at one k-point, with the atoms held where r²SCAN left them after a search in PBEsol, and corrected for its size", "program": "VASP 6.6.1, with our DFT code for the band gap and the permittivities, and pydefect 0.10.1 for the correction", "known_error": "This sort of defect wasn't checked systematically, but donors' levels deeper than 0.1 eV were 0.3 eV from measured ones on average, and anion vacancies' 0.5 eV; it binds localised holes less deeply than our study in r²SCAN, by up to 2 eV in the widest gaps."}, "notes": ["Charges from 0 to −2 were calculated, in a supercell of 60 atoms whose images lie 9.5 Å apart. There, at one mean-value k-point, away from Γ, VASP relaxed nine defect structures with PBEsol, and then, with r²SCAN, the best at each charge that the defect held. A relaxation stops, often at its first step in the second functional, once it is predicted to gain under 4 meV more in the first or 8 meV in the second, and that gain is counted. One that runs out of steps may have up to 50 meV left. The size correction (after Kumagai and Oba) uses a static permittivity of 20 to 78 by axis.", "Each charge's spin was chosen at a k-point that splits degenerate levels, and in PBEsol unless another came close there, so a higher one may be the true one. Only its likeliest places were calculated, so a lower one may have been missed. Only the nearest neighbours are listed, so longer bonds may be left out.", "The remaining notes are on the crystal's structure and ground state.", "A measured crystal that otherwise matches it is reported with a distortion to a lower symmetry, which the calculated one lacks.", "r²SCAN binds monovalent Cu in oxides too weakly against divalent Cu and the metal, by about 0.1 eV for each Cu atom in our test against measurement. So it makes Cu₂O unstable against CuO and Cu, though the real one is stable.", "r²SCAN puts Cu's and Ag's filled d levels too high, so such a compound's gap is typically 0.8 to 1.5 eV too narrow, and can close.", "With spin–orbit coupling a gap in r²SCAN is usually too narrow, so it needn't be nearer the real one than the gap without."], "caution": "Some of these results are doubtful; see the notes after them.", "values": {"host_band_gap_eV": 2.35, "stable_charges": [0, -1, -2], "further_charges_may_be_stable": true, "transition_levels": [{"charges": "0/-1", "above_valence_band_eV": null, "below_conduction_band_eV": null}, {"charges": "-1/-2", "above_valence_band_eV": 0.79, "below_conduction_band_eV": 1.56}]}, "structure": {"cell": {"a": 5.01, "b": 6.052, "c": 6.161, "alpha": 109.45, "beta": 92.08, "gamma": 112.49}, "sites": [["Bi", "1a", 0, 0, 0], ["Cu", "1f", 0.5, 0, 0.5], ["W", "2i", 0.2443, 0.4767, 0.6667], ["O", "2i", 0.003, 0.254, 0.7759], ["O", "2i", 0.032, 0.6899, 0.6623], ["O", "2i", 0.4608, 0.2968, 0.5227], ["O", "2i", 0.4965, 0.7255, 0.9244]], "relaxed_in": "r²SCAN", "starting_structure": "a measured one from the Crystallography Open Database"}, "ground_state": {"method": "r²SCAN", "program": "our DFT code", "energy_above_hull_meV_per_atom": 28, "magnetic_order": "none"}, "notes_on_the_results": {"notes": ["VASP then ran HSE06 on three of the defect's structures and on the perfect cell, with the atoms held. Those are the states that were stable in r²SCAN or might become so, and the hybrid hasn't tested any other charge. The valence-band top is the perfect cell's highest level, moved by r²SCAN's step from its k-point to the true top, and the gap of 2.3 eV is HSE06's by our DFT code. These values leave out spin–orbit coupling, which narrows the ground state's gap by 0.41 eV.", "As the Fermi level rises through the gap, the defect's charge goes from 0 to −1, then −2. (0/−1) isn't settled: at a charge of 0, a further hole may well be held like the one before it, but this method can't show by how much. (−1/−2) lies 0.79 eV above the valence-band top and 1.56 eV below the conduction-band bottom. It isn't known whether the defect can turn positive.", "Counting from the valence-band top, the study from r²SCAN's energies, in the same gap, has (0/−1) not settled; (−1/−2) at 0.62 eV. That study's energy at a charge of −1 isn't plain r²SCAN's, whose self-interaction tends to spread a carrier. The trapped hole's energy is taken from its orbital, as calculated in the same structure without that carrier.", "At a charge of −2, it has 1 W at 1.82 Å, and 2 O atoms have moved 0.7 to 0.9 Å away from it. At a charge of −1, with one unpaired electron and 71% of the atoms' spin on one Cu, it has 1 W at 1.82 Å, and 2 O atoms have moved 0.7 to 0.9 Å away from it.", "At a charge of −1, HSE06 leaves a force of 1.2 eV/Å, net of any in the perfect cell, on an atom, so that state might gain up to some tenths of an eV by relaxing. With self-interaction taken out, the study in r²SCAN traps a hole 0.62 eV from the valence-band top, at a charge of −1. Methods can differ by half an eV or more on such a carrier, even on one structure.", "The remaining notes are on the crystal's structure and ground state.", "The crystal's relaxation began in space group P1 with 12 atoms in the primitive cell, and ended within 0.03 Å of the higher symmetry of space group P-1."]}, "run_times": {"this_property": ["Our DFT code, r²SCAN single point (12 atoms, 64 k-points): 11 s on 4 vCPUs (AMD EPYC).", "Our DFT code, r²SCAN single point (12 atoms, 240 k-points): 10 s on 16 vCPUs (AMD EPYC).", "Our DFT code, HSE06 single point with band energies (12 atoms, 120 k-points, bands at 5 k-points): 4.8 min on 16 vCPUs (AMD EPYC).", "Our DFT code, r²SCAN single point with band energies (12 atoms, 120 k-points, bands at 4 k-points): 25 s on 4 vCPUs (AMD EPYC).", "Our DFT code, r²SCAN DFPT Γ-point phonons, permittivity and Born charges with their ground state (12 atoms, 150 k-points, further k-points of its own for the field's response): 81 s on 16 vCPUs (AMD EPYC).", "pydefect, finite-size charge corrections, 16 runs: 2 to 6 s each on 4 vCPUs, summing to 61 s.", "Its runs, timed or not, include those on the perfect crystal, and the semilocal search for the defect's structures."]}}